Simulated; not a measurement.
{"formula": "PtSnS", "space_group": "P2_13", "property": "Mössbauer parameters", "of": {"nucleus": "119Sn"}, "method": {"name": "r²SCAN", "program": "dft", "known_error": "In our tests its isomer shifts missed 27 measured ones by 0.12 mm/s on average, and its splittings were typically a quarter off, and too large for tin(II)."}, "notes": ["The parameters are for atoms at rest. Velocities are for the γ ray of 23.87 keV. The splitting has the sign of eQVzz, for the excited level's tabulated quadrupole moment Q of −132 mb (Stone, IAEA, INDC(NDS)-0833, 2021).", "The isomer shift is against CaSnO₃ or SnO₂, from the density at the nucleus by a straight line that is fitted to the measured shifts of 27 sites. How well it ranks similar crystals hasn't been tested.", "Spin–orbit coupling is left out, which can move the gradients at and beside Pt and Sn. In our tests it moved some heavy elements' by next to nothing, and Bi's in Bi₂Se₃ by over half."], "values": {"sites": {"Sn": {"isomer_shift_mm_per_s": 1.93, "quadrupole_splitting_mm_per_s": -1.89, "Vzz_1e21_V_per_m2": 22.8, "asymmetry": 0, "Vzz_axis": "along ⟨111⟩ (towards a neighbouring S)"}}}, "structure": {"cell": {"a": 6.163}, "sites": [["Pt", "4a", 0.0102, 0.0102, 0.0102], ["Sn", "4a", 0.3808, 0.3808, 0.3808], ["S", "4a", 0.6187, 0.6187, 0.6187]], "relaxed_in": "r²SCAN", "starting_structure": "a calculated one from the Materials Project"}, "ground_state": {"method": "r²SCAN", "program": "dft", "energy_above_hull_meV_per_atom": 0, "magnetic_order": "none"}, "notes_on_the_results": {"notes": ["By Löwdin's projections, Sn's valence shell holds 1.47 s and 2.31 p electrons, of which the p orbital along the axis of Vzz holds 0.59 electrons, and the two across it 0.86 each on average. These counts move charge from anions to cations, so they compare only between sites with like neighbours, and to about 0.03 electron. In our tests such counts followed large changes of a gradient, but not always those of about 10%. In a few test crystals an s electron was worth about +3.6 mm/s of shift, and a p electron −0.4.", "The remaining notes are on the crystal's structure and ground state.", "At its size, the gap in r²SCAN is typically 20 to 40% too narrow, by our tests, and can be under half the real one."]}, "run_times": {"this_property": ["r²SCAN single point with electric field gradients (12 atoms, 250 k-points): 13 s on 4 vCPUs (AMD EPYC).", "r²SCAN single point (12 atoms, 250 k-points): 22 s on 4 vCPUs (AMD EPYC).", "Together these used 2.3 vCPU-minutes."]}}